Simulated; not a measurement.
{"material": "Ir on ZnTe(110)", "family": "semiconductors under one contact", "design": {"semiconductor": "ZnTe", "face": "(110)", "contact": "Ir"}, "name": "Ir on ZnTe(110)", "semiconductor": "ZnTe", "semiconductor_face": "(110)", "contact": "Ir", "contact_structure": "fcc", "contact_space_group": "Fm-3m", "spin": "none, so any magnetic order is left out", "terminating_element": null, "segregated_element": null, "method": "Periodic cells of alternating semiconductor and contact, each with two interfaces and its own orientation of the contact, which takes the strain. The learned potential PET-MAD chose each cell's endings and arrangement. Our DFT code then relaxed all but the semiconductor's middle in r²SCAN (PAW, 480 eV). A barrier joins r²SCAN's Fermi level to the bulk's HSE06 band edges through the electrostatic potential in that middle, with spin–orbit coupling in the valence edge. It and the interface energy are means of the cell's two interfaces. The interface energy is against the bulk semiconductor and the strained contact, whose strain energy is the learned potential's, at the chemical potentials given, which are in the middle of any range that is left free, and against the pure element for any added atoms. That with no reservoir has each cell at the potentials that favour it least, of those that the two crystals allow. A relaxation has settled once its forces are under 0.12 eV/Å and the next step promises under 0.03 eV, or once they are under 0.35 eV/Å and two steps have gained under 0.03 eV.", "check_against_measurements": {"summary": "The calculated electron barriers were compared with 84 published values, for cleanly laid metals and a few silicides on 16 semiconductors, and their difference between two semiconductors under one contact was 0.42 eV off (root mean square), or 0.38 eV without two partly finished cases. Diamond, SiC, GaN and ZnO were then set aside, as their barriers had been 0.6 to 1.2 eV off in separate checks of changing the contact, and on the other eleven it was 0.30 eV off, against 0.58 eV for predicting none, with barriers that were 0.16 eV too low on average, and nearly 0.4 eV on ZnS, ZnTe and CdTe. The difference between two contacts on one III–V crystal was worse than predicting none, and so was that between two nitrides or other such compounds on Si or Ge. On Ge, counting a later comparison, six of the seven contacts that were calculated under 0.35 eV measure 0.49 to 0.60. The ordered alloys, InAs, GaSb, AlSb, AlP, BP, BAs, BeTe, CdSe, the polar faces of CdS, compound contacts on any of these but Si and Ge, hole barriers, interface energies and the effect of changing the face are unchecked.", "properties": {"electron barrier": {"bar": "missed, with an error in a change of 0.42 eV, against a bar of 0.40 and 1.50 for predicting no change, once two partly finished cases are counted", "least_change_taken_as_resolved": "0.45 eV"}}, "failed": {"a barrier's change between two contacts on one III–V crystal": "an error in a change of 0.22 eV, against a bar of 0.40 and 0.17 for predicting no change", "a barrier's change between two nitrides or other such compounds on Si or Ge": "an error in a change of 0.36 eV, against a bar of 0.40 and 0.26 for predicting no change"}}, "notes": ["every interface is clean and at 0 K; the search lets the outer 3 to 4 Å of each crystal mix, which for a reactive metal can take up most or all of the contact, as that may be only 11 Å thick", "the search is short and can miss the lowest arrangement, and the barriers have no image lowering or band bending", "the k-mesh is shifted to leave out the zone's centre, so states at a band's very edge aren't sampled; a negative barrier means that the Fermi level lies in the band, and its size is rough", "VASP supplied the band edges' small steps from the k-mesh to the true extrema, and the spin–orbit shift"], "electron_barrier_eV": 1.36, "hole_barrier_eV": 0.59, "hse06_band_gap_eV": 1.96, "interface_energy_J_per_m2": 1.45, "interface_energy_with_no_reservoir_J_per_m2": 1.51, "values_are": "means over the cells", "cells_without_a_result": 0, "barrier_standard_error_eV": 0.13, "barrier_standard_error_is": "from these cells' scatter", "chemical_potentials_against_the_elements_eV": {"Zn": -0.57, "Te": -0.57, "Ir": 0.0}, "cells": [{"contact_face": "(111)", "contact_strains_percent": [4.4, -1.1], "area_angstrom2": 105.8, "formula": "Ir94Te52Zn53", "electron_barrier_eV": 1.12, "hole_barrier_eV": 0.84, "interface_energy_J_per_m2": 1.44, "rough_electron_barriers_at_the_semiconductors_upper_and_lower_faces_from_the_field_in_its_middle_eV": [1.25, 0.99], "depth_of_the_deepest_atom_whose_bonding_differs_from_the_bulks_angstrom": 4.2, "k_mesh": [4, 2, 1], "largest_force_eV_per_angstrom": 0.108, "relaxation_settled": true, "thickest_mixed_layer_angstrom": 0.1, "contact_atoms": 94, "contact_atoms_over_3.6_angstrom_from_the_semiconductors": 58, "structure_from_the_learned_potential": {"lattice_angstrom": [[4.324, 6.115, 0.0], [-12.971, 6.115, 0.0], [0.318, 2.771, 41.29]], "species": ["Ir", "Ir", "Ir", "Ir", "Ir", "Ir", "Ir", "Ir", "Ir", "Ir", "Ir", "Ir", "Ir", "Ir", "Ir", "Ir", "Ir", "Ir", "Ir", "Ir", "Ir", "Ir", "Ir", "Ir", "Ir", "Ir", "Ir", "Ir", "Ir", "Ir", "Ir", "Zn", "Zn", "Zn", "Zn", "Zn", "Te", "Zn", "Te", "Te", "Te", "Te", "Te", "Zn", "Te", "Te", "Zn", "Zn", "Te", "Zn", "Te", "Zn", "Te", "Te", "Zn", "Zn", "Zn", "Te", "Te", "Zn", "Te", "Zn", "Te", "Zn", "Te", "Te", "Te", "Te", "Zn", "Zn", "Zn", "Zn", "Te", "Te", "Te", "Te", "Zn", "Zn", "Zn", "Zn", "Te", "Te", "Te", "Te", "Zn", "Zn", "Zn", "Zn", "Te", "Te", "Te", "Te", "Zn", "Zn", "Zn", "Zn", "Te", "Te", "Te", "Te", "Zn", "Zn", "Zn", "Zn", "Te", "Te", "Te", "Te", "Zn", "Zn", "Zn", "Zn", "Zn", "Zn", "Te", "Te", "Te", "Zn", "Zn", "Te", "Zn", "Zn", "Zn", "Te", "Te", "Te", "Te", "Te", "Te", "Te", "Te", "Zn", "Zn", "Zn", "Zn", "Zn", "Ir", "Ir", "Ir", "Ir", "Ir", "Ir", "Ir", "Ir", "Ir", "Ir", "Ir", "Ir", "Ir", "Ir", "Ir", "Ir", "Ir", "Ir", "Ir", "Ir", "Ir", "Ir", "Ir", "Ir", "Ir", "Ir", "Ir", "Ir", "Ir", "Ir", "Ir", "Ir", "Ir", "Ir", "Ir", "Ir", "Ir", "Ir", "Ir", "Ir", "Ir", "Ir", "Ir", "Ir", "Ir", "Ir", "Ir", "Ir", "Ir", "Ir", "Ir", "Ir", "Ir", "Ir", "Ir", "Ir", "Ir", "Ir", "Ir", "Ir", "Ir", "Ir", "Ir"], "cartesian_positions_angstrom": [[-4.216, 4.738, -18.474], [-8.78, 5.878, -18.449], [1.203, 6.274, -18.466], [0.401, 3.593, -18.457], [-0.406, 0.922, -18.471], [-9.857, 10.492, -18.451], [-7.972, 8.558, -18.424], [-7.152, 11.273, -18.433], [-3.373, 7.425, -18.455], [-6.098, 6.65, -18.436], [-0.659, 8.188, -18.45], [-6.879, 3.98, -18.45], [-2.288, 2.85, -18.439], [-1.489, 5.545, -18.432], [-10.646, 7.815, -18.412], [-5.255, 9.338, -18.399], [-1.947, 1.289, -16.301], [1.566, 4.758, -16.275], [-8.728, 11.648, -16.273], [-5.701, 5.137, -16.28], [0.742, 2.024, -16.275], [-3.033, 5.892, -16.273], [-6.807, 9.729, -16.225], [-9.54, 8.984, -16.226], [-4.949, 7.763, -16.249], [-3.786, 3.233, -16.245], [-1.128, 3.979, -16.234], [-10.32, 6.249, -16.209], [-7.588, 7.035, -16.209], [-0.341, 6.678, -16.222], [-8.352, 4.209, -16.214], [-2.122, 8.54, -16.283], [-0.71, 2.136, -14.23], [-6.383, 8.131, -14.202], [-10.865, 8.132, -14.22], [-3.664, 8.583, -14.23], [-8.711, 5.753, -14.215], [-3.551, 1.72, -14.202], [-4.219, 4.809, -14.145], [0.065, 5.028, -14.119], [-8.432, 10.27, -14.056], [-2.197, 7.882, -12.182], [-2.029, 1.595, -12.027], [-8.678, 12.077, -11.863], [-10.896, 7.615, -11.694], [-6.394, 7.614, -11.672], [-4.111, 6.226, -11.63], [-8.651, 6.313, -11.487], [-0.014, 4.793, -9.917], [-2.162, 9.138, -9.829], [-4.266, 4.503, -9.715], [-1.983, 3.13, -9.693], [-8.71, 10.664, -9.676], [-8.638, 4.561, -9.618], [-6.512, 9.254, -9.578], [1.974, 3.202, -9.579], [-0.003, 6.054, -7.623], [-2.146, 7.659, -7.619], [-2.175, 1.536, -7.59], [-4.273, 6.095, -7.563], [-10.833, 7.644, -7.555], [4.292, 6.141, -7.526], [-6.462, 7.616, -7.538], [-8.654, 6.155, -7.5], [-8.647, 4.586, -5.405], [-4.324, 4.586, -5.405], [-8.647, 10.701, -5.405], [0.0, 4.586, -5.405], [-6.486, 9.172, -5.405], [-6.486, 3.057, -5.405], [2.162, 3.057, -5.405], [-2.162, 3.057, -5.405], [-6.486, 7.643, -3.243], [-2.162, 7.643, -3.243], [-10.809, 7.643, -3.243], [-2.162, 1.529, -3.243], [-8.647, 6.115, -3.243], [-4.324, 6.115, -3.243], [-12.971, 6.115, -3.243], [0.0, 6.115, -3.243], [-8.647, 4.586, -1.081], [-4.324, 4.586, -1.081], [-8.647, 10.701, -1.081], [0.0, 4.586, -1.081], [-6.486, 9.172, -1.081], [-6.486, 3.057, -1.081], [-10.809, 9.172, -1.081], [-2.162, 3.057, -1.081], [-6.486, 7.643, 1.081], [-2.162, 7.643, 1.081], [-10.809, 7.643, 1.081], [-2.162, 1.529, 1.081], [-8.647, 6.115, 1.081], [-4.324, 6.115, 1.081], [-12.971, 6.115, 1.081], [0.0, 6.115, 1.081], [-8.647, 4.586, 3.243], [-4.324, 4.586, 3.243], [-8.647, 10.701, 3.243], [0.0, 4.586, 3.243], [-6.486, 9.172, 3.243], [-6.486, 3.057, 3.243], [-10.809, 9.172, 3.243], [-2.162, 3.057, 3.243], [-6.486, 7.643, 5.405], [-2.162, 7.643, 5.405], [-10.809, 7.643, 5.405], [-2.162, 1.529, 5.405], [-8.647, 6.115, 5.405], [-4.324, 6.115, 5.405], [-12.971, 6.115, 5.405], [0.0, 6.115, 5.405], [2.035, 3.282, 7.388], [-1.997, 3.15, 7.512], [-4.32, 4.525, 7.539], [-8.647, 4.514, 7.542], [-8.633, 10.706, 7.558], [-2.146, 9.144, 7.567], [-6.514, 9.109, 7.596], [-0.018, 4.794, 7.683], [-0.013, 0.295, 9.433], [-4.512, 6.226, 9.472], [-8.554, 6.215, 9.493], [-10.715, 7.709, 9.53], [-2.248, 1.548, 9.623], [-2.225, 7.541, 9.807], [-6.542, 7.794, 9.881], [-8.673, 4.623, 11.92], [1.138, 4.908, 11.936], [-4.687, 4.784, 11.953], [-7.937, 11.315, 12.007], [-3.685, 7.77, 12.009], [-2.507, 2.393, 12.017], [-0.815, 7.141, 12.017], [-10.712, 8.207, 12.03], [-6.916, 8.283, 13.915], [-6.088, 11.007, 13.907], [-5.016, 6.484, 13.988], [-12.314, 6.859, 14.021], [-0.458, 5.268, 14.008], [2.323, 6.054, 14.024], [-3.075, 4.491, 14.016], [1.447, 3.339, 14.05], [-8.819, 10.123, 14.072], [-4.153, 9.129, 14.066], [0.413, 7.942, 14.07], [-7.705, 5.699, 14.09], [-5.811, 3.743, 14.091], [-2.279, 7.199, 14.104], [-1.205, 2.607, 14.124], [-9.584, 7.564, 14.14], [-5.749, 9.472, 16.215], [-6.529, 6.813, 16.226], [-7.613, 11.357, 16.212], [-3.885, 7.556, 16.217], [-1.961, 5.627, 16.236], [-0.864, 1.041, 16.247], [-11.153, 7.924, 16.247], [2.648, 4.491, 16.245], [-2.745, 2.977, 16.248], [0.754, 6.409, 16.237], [-1.138, 8.329, 16.256], [-9.241, 6.02, 16.259], [-8.403, 8.703, 16.267], [-0.045, 3.753, 16.271], [-7.336, 4.134, 16.257], [-4.633, 4.898, 16.25], [-2.406, 1.422, 18.422], [1.109, 4.876, 18.438], [0.308, 2.208, 18.442], [-4.293, 3.34, 18.414], [-0.783, 6.778, 18.42], [-1.6, 4.116, 18.451], [-2.682, 8.689, 18.424], [-3.495, 6.028, 18.429], [-8.891, 4.491, 18.449], [-5.362, 7.961, 18.447], [-6.173, 5.264, 18.425], [-10.788, 6.386, 18.432], [-7.274, 9.833, 18.439], [-8.078, 7.158, 18.441], [3.806, 5.632, 18.44], [-9.965, 9.083, 18.439], [0.365, 7.917, 20.636], [-0.429, 5.261, 20.647], [-1.256, 2.556, 20.662], [-5.837, 3.726, 20.646], [-2.329, 7.153, 20.668], [-3.14, 4.466, 20.64], [-4.226, 9.063, 20.65], [-5.026, 6.395, 20.649], [-6.118, 10.98, 20.668], [-6.946, 8.289, 20.649], [-7.746, 5.607, 20.636], [-12.319, 6.771, 20.641], [-8.802, 10.221, 20.68], [-9.638, 7.515, 20.678], [2.272, 6.012, 20.673], [1.467, 3.332, 20.654]]}, "structure_relaxed_in_r2scan": {"lattice_angstrom": [[4.324, 6.115, 0.0], [-12.971, 6.115, 0.0], [0.288, 2.752, 41.268]], "species": ["Ir", "Ir", "Ir", "Ir", "Ir", "Ir", "Ir", "Ir", "Ir", "Ir", "Ir", "Ir", "Ir", "Ir", "Ir", "Ir", "Ir", "Ir", "Ir", "Ir", "Ir", "Ir", "Ir", "Ir", "Ir", "Ir", "Ir", "Ir", "Ir", "Ir", "Ir", "Zn", "Zn", "Zn", "Zn", "Zn", "Te", "Zn", "Te", "Te", "Te", "Te", "Te", "Zn", "Te", "Te", "Zn", "Zn", "Te", "Zn", "Te", "Zn", "Te", "Te", "Zn", "Zn", "Zn", "Te", "Te", "Zn", "Te", "Zn", "Te", "Zn", "Te", "Te", "Te", "Te", "Zn", "Zn", "Zn", "Zn", "Te", "Te", "Te", "Te", "Zn", "Zn", "Zn", "Zn", "Te", "Te", "Te", "Te", "Zn", "Zn", "Zn", "Zn", "Te", "Te", "Te", "Te", "Zn", "Zn", "Zn", "Zn", "Te", "Te", "Te", "Te", "Zn", "Zn", "Zn", "Zn", "Te", "Te", "Te", "Te", "Zn", "Zn", "Zn", "Zn", "Zn", "Zn", "Te", "Te", "Te", "Zn", "Zn", "Te", "Zn", "Zn", "Zn", "Te", "Te", "Te", "Te", "Te", "Te", "Te", "Te", "Zn", "Zn", "Zn", "Zn", "Zn", "Ir", "Ir", "Ir", "Ir", "Ir", "Ir", "Ir", "Ir", "Ir", "Ir", "Ir", "Ir", "Ir", "Ir", "Ir", "Ir", "Ir", "Ir", "Ir", "Ir", "Ir", "Ir", "Ir", "Ir", "Ir", "Ir", "Ir", "Ir", "Ir", "Ir", "Ir", "Ir", "Ir", "Ir", "Ir", "Ir", "Ir", "Ir", "Ir", "Ir", "Ir", "Ir", "Ir", "Ir", "Ir", "Ir", "Ir", "Ir", "Ir", "Ir", "Ir", "Ir", "Ir", "Ir", "Ir", "Ir", "Ir", "Ir", "Ir", "Ir", "Ir", "Ir", "Ir"], "cartesian_positions_angstrom": [[-4.195, 4.758, -18.463], [-8.765, 5.892, -18.453], [1.213, 6.283, -18.464], [0.421, 3.618, -18.449], [-0.398, 0.947, -18.46], [-9.856, 10.49, -18.434], [-7.962, 8.558, -18.415], [-7.128, 11.285, -18.408], [-3.381, 7.42, -18.45], [-6.09, 6.656, -18.436], [-0.656, 8.196, -18.448], [-6.858, 4.005, -18.451], [-2.281, 2.854, -18.43], [-1.491, 5.534, -18.423], [-10.656, 7.817, -18.416], [-5.244, 9.347, -18.394], [-1.951, 1.298, -16.305], [1.566, 4.762, -16.273], [-8.733, 11.656, -16.28], [-5.689, 5.148, -16.28], [0.74, 2.031, -16.298], [-3.044, 5.874, -16.262], [-6.808, 9.735, -16.234], [-9.532, 8.996, -16.216], [-4.948, 7.774, -16.263], [-3.794, 3.243, -16.236], [-1.132, 3.981, -16.26], [-10.308, 6.268, -16.222], [-7.603, 7.02, -16.215], [-0.345, 6.673, -16.249], [-8.379, 4.237, -16.233], [-2.133, 8.547, -16.289], [-0.731, 2.159, -14.244], [-6.375, 8.088, -14.216], [-10.913, 8.041, -14.228], [-3.692, 8.612, -14.244], [-8.708, 5.748, -14.204], [-3.508, 1.714, -14.221], [-4.221, 4.826, -14.143], [0.043, 5.042, -14.149], [-8.424, 10.261, -14.095], [-2.217, 7.891, -12.197], [-2.021, 1.587, -12.01], [-8.675, 12.091, -11.847], [-10.888, 7.61, -11.684], [-6.4, 7.614, -11.672], [-4.119, 6.246, -11.602], [-8.649, 6.323, -11.457], [-0.013, 4.8, -9.917], [-2.171, 9.127, -9.856], [-4.267, 4.494, -9.712], [-1.973, 3.126, -9.706], [-8.71, 10.653, -9.669], [-8.636, 4.554, -9.603], [-6.511, 9.248, -9.583], [1.965, 3.2, -9.584], [-0.007, 6.048, -7.629], [-2.144, 7.657, -7.618], [-2.176, 1.537, -7.589], [-4.27, 6.091, -7.574], [-10.834, 7.646, -7.55], [4.29, 6.141, -7.534], [-6.46, 7.615, -7.533], [-8.655, 6.157, -7.505], [-8.647, 4.586, -5.405], [-4.324, 4.586, -5.405], [-8.647, 10.701, -5.405], [0.0, 4.586, -5.405], [-6.486, 9.172, -5.405], [-6.486, 3.057, -5.405], [2.162, 3.057, -5.405], [-2.162, 3.057, -5.405], [-6.486, 7.643, -3.243], [-2.162, 7.643, -3.243], [-10.809, 7.643, -3.243], [-2.162, 1.529, -3.243], [-8.647, 6.115, -3.243], [-4.324, 6.115, -3.243], [-12.971, 6.115, -3.243], [0.0, 6.115, -3.243], [-8.647, 4.586, -1.081], [-4.324, 4.586, -1.081], [-8.647, 10.701, -1.081], [0.0, 4.586, -1.081], [-6.486, 9.172, -1.081], [-6.486, 3.057, -1.081], [-10.809, 9.172, -1.081], [-2.162, 3.057, -1.081], [-6.486, 7.643, 1.081], [-2.162, 7.643, 1.081], [-10.809, 7.643, 1.081], [-2.162, 1.529, 1.081], [-8.647, 6.115, 1.081], [-4.324, 6.115, 1.081], [-12.971, 6.115, 1.081], [0.0, 6.115, 1.081], [-8.647, 4.586, 3.243], [-4.324, 4.586, 3.243], [-8.647, 10.701, 3.243], [0.0, 4.586, 3.243], [-6.486, 9.172, 3.243], [-6.486, 3.057, 3.243], [-10.809, 9.172, 3.243], [-2.162, 3.057, 3.243], [-6.486, 7.643, 5.405], [-2.162, 7.643, 5.405], [-10.809, 7.643, 5.405], [-2.162, 1.529, 5.405], [-8.647, 6.115, 5.405], [-4.324, 6.115, 5.405], [-12.971, 6.115, 5.405], [0.0, 6.115, 5.405], [2.035, 3.29, 7.386], [-1.983, 3.145, 7.527], [-4.317, 4.523, 7.527], [-8.646, 4.512, 7.536], [-8.628, 10.701, 7.542], [-2.145, 9.14, 7.587], [-6.515, 9.099, 7.612], [-0.012, 4.799, 7.672], [-0.01, 0.332, 9.378], [-4.501, 6.24, 9.447], [-8.552, 6.286, 9.409], [-10.722, 7.736, 9.534], [-2.255, 1.536, 9.605], [-2.212, 7.529, 9.789], [-6.527, 7.802, 9.894], [-8.656, 4.662, 11.971], [1.124, 4.9, 11.972], [-4.663, 4.802, 11.946], [-7.945, 11.3, 11.992], [-3.666, 7.729, 12.022], [-2.489, 2.386, 12.01], [-0.824, 7.183, 12.039], [-10.838, 8.113, 12.06], [-6.892, 8.311, 13.954], [-6.094, 11.025, 13.901], [-5.0, 6.482, 14.009], [-12.322, 6.842, 14.018], [-0.43, 5.288, 14.066], [2.312, 6.046, 14.071], [-3.083, 4.512, 14.036], [1.51, 3.368, 14.081], [-8.781, 10.181, 14.122], [-4.131, 9.145, 14.065], [0.428, 7.965, 14.084], [-7.707, 5.699, 14.119], [-5.782, 3.781, 14.101], [-2.284, 7.206, 14.118], [-1.202, 2.614, 14.117], [-9.577, 7.562, 14.139], [-5.731, 9.478, 16.247], [-6.525, 6.805, 16.243], [-7.607, 11.378, 16.236], [-3.869, 7.559, 16.217], [-1.972, 5.628, 16.231], [-0.867, 1.051, 16.235], [-11.157, 7.917, 16.24], [2.651, 4.489, 16.262], [-2.748, 2.979, 16.246], [0.76, 6.415, 16.254], [-1.124, 8.349, 16.253], [-9.266, 6.016, 16.259], [-8.409, 8.716, 16.286], [-0.052, 3.744, 16.262], [-7.335, 4.137, 16.26], [-4.637, 4.896, 16.268], [-2.415, 1.418, 18.429], [1.098, 4.868, 18.454], [0.297, 2.2, 18.437], [-4.294, 3.338, 18.434], [-0.794, 6.77, 18.426], [-1.595, 4.106, 18.446], [-2.693, 8.679, 18.433], [-3.494, 6.025, 18.442], [-8.885, 4.494, 18.454], [-5.374, 7.956, 18.438], [-6.193, 5.254, 18.442], [-10.79, 6.39, 18.45], [-7.273, 9.833, 18.446], [-8.099, 7.144, 18.438], [3.798, 5.628, 18.446], [-9.985, 9.072, 18.446], [0.366, 7.929, 20.621], [-0.441, 5.253, 20.633], [-1.255, 2.549, 20.646], [-5.842, 3.722, 20.632], [-2.33, 7.154, 20.651], [-3.135, 4.469, 20.626], [-4.242, 9.05, 20.63], [-5.04, 6.386, 20.631], [-6.123, 10.98, 20.657], [-6.939, 8.295, 20.618], [-7.748, 5.603, 20.642], [-12.32, 6.776, 20.648], [-8.811, 10.218, 20.655], [-9.638, 7.515, 20.668], [2.27, 6.014, 20.65], [1.452, 3.319, 20.639]]}}, {"contact_face": "(100)", "contact_strains_percent": [6.7, 0.6], "area_angstrom2": 79.3, "formula": "Ir70Te39Zn39", "electron_barrier_eV": 1.3, "hole_barrier_eV": 0.66, "interface_energy_J_per_m2": 1.2, "depth_of_the_deepest_atom_whose_bonding_differs_from_the_bulks_angstrom": 4.2, "k_mesh": [4, 2, 1], "largest_force_eV_per_angstrom": 0.062, "relaxation_settled": true, "thickest_mixed_layer_angstrom": 0.0, "contact_atoms": 70, "contact_atoms_over_3.6_angstrom_from_the_semiconductors": 48, "structure_from_the_learned_potential": {"lattice_angstrom": [[0.0, 6.115, 0.0], [-12.971, 0.0, 0.0], [-3.462, 2.462, 41.175]], "species": ["Ir", "Ir", "Ir", "Ir", "Ir", "Ir", "Ir", "Ir", "Ir", "Ir", "Ir", "Ir", "Ir", "Ir", "Ir", "Ir", "Ir", "Ir", "Ir", "Ir", "Te", "Zn", "Zn", "Zn", "Zn", "Te", "Te", "Te", "Te", "Te", "Zn", "Zn", "Te", "Zn", "Te", "Zn", "Te", "Zn", "Zn", "Te", "Te", "Zn", "Te", "Zn", "Te", "Te", "Te", "Zn", "Zn", "Zn", "Te", "Te", "Te", "Zn", "Zn", "Zn", "Te", "Te", "Te", "Zn", "Zn", "Zn", "Te", "Te", "Te", "Zn", "Zn", "Zn", "Te", "Te", "Te", "Zn", "Zn", "Zn", "Te", "Te", "Te", "Zn", "Zn", "Zn", "Zn", "Te", "Zn", "Te", "Zn", "Te", "Zn", "Zn", "Te", "Te", "Te", "Te", "Te", "Zn", "Zn", "Zn", "Zn", "Te", "Ir", "Ir", "Ir", "Ir", "Ir", "Ir", "Ir", "Ir", "Ir", "Ir", "Ir", "Ir", "Ir", "Ir", "Ir", "Ir", "Ir", "Ir", "Ir", "Ir", "Ir", "Ir", "Ir", "Ir", "Ir", "Ir", "Ir", "Ir", "Ir", "Ir", "Ir", "Ir", "Ir", "Ir", "Ir", "Ir", "Ir", "Ir", "Ir", "Ir", "Ir", "Ir", "Ir", "Ir", "Ir", "Ir", "Ir", "Ir", "Ir", "Ir"], "cartesian_positions_angstrom": [[-5.333, 2.424, -17.942], [-7.832, 1.266, -17.934], [-6.589, 4.905, -17.925], [-0.093, 4.91, -17.9], [-3.948, 6.14, -17.907], [-9.211, 3.68, -17.906], [-1.409, 1.227, -17.866], [-11.738, 2.483, -17.87], [-2.669, 3.677, -17.868], [-10.474, 6.141, -17.86], [-4.684, 4.229, -16.135], [-8.487, 5.569, -16.108], [-7.223, 3.075, -16.08], [-5.944, 0.623, -16.075], [-0.705, 3.076, -16.034], [-12.424, 0.641, -16.038], [-9.776, 1.842, -16.03], [-3.388, 1.868, -16.024], [-2.022, 5.53, -15.935], [-11.09, 4.296, -15.938], [-4.09, 5.905, -14.329], [-5.354, 2.622, -14.327], [-7.812, 1.092, -14.313], [-1.53, 1.545, -14.298], [-11.661, 2.237, -14.263], [-9.032, 3.881, -14.255], [-0.062, 4.916, -14.229], [-6.416, 1.774, -12.048], [-10.749, 1.495, -11.947], [-2.057, 1.58, -11.733], [-4.34, 0.295, -11.513], [-12.858, 0.188, -11.39], [-8.674, 4.746, -9.932], [-10.651, 3.056, -9.763], [-4.375, 4.578, -9.699], [-6.671, 3.154, -9.684], [-12.895, 4.517, -9.581], [-2.152, 3.189, -9.575], [-8.656, 6.019, -7.642], [-6.522, 1.534, -7.592], [-10.763, 1.539, -7.574], [-4.363, 0.027, -7.534], [-2.168, 1.513, -7.549], [-12.92, 0.051, -7.505], [0.0, 4.586, -5.405], [-8.647, 4.586, -5.405], [-4.324, 4.586, -5.405], [-10.809, 3.057, -5.405], [-6.486, 3.057, -5.405], [-2.162, 3.057, -5.405], [-10.809, 1.529, -3.243], [-6.486, 1.529, -3.243], [-2.162, 1.529, -3.243], [-8.647, 0.0, -3.243], [-4.324, 0.0, -3.243], [0.0, 0.0, -3.243], [-8.647, 4.586, -1.081], [-4.324, 4.586, -1.081], [0.0, 4.586, -1.081], [-6.486, 3.057, -1.081], [-2.162, 3.057, -1.081], [-10.809, 3.057, -1.081], [-6.486, 1.529, 1.081], [-2.162, 1.529, 1.081], [-10.809, 1.529, 1.081], [-4.324, 0.0, 1.081], [0.0, 0.0, 1.081], [-8.647, 0.0, 1.081], [-4.324, 4.586, 3.243], [0.0, 4.586, 3.243], [-8.647, 4.586, 3.243], [-2.162, 3.057, 3.243], [-10.809, 3.057, 3.243], [-6.486, 3.057, 3.243], [-2.162, 1.529, 5.405], [-10.809, 1.529, 5.405], [-6.486, 1.529, 5.405], [0.0, 0.0, 5.405], [-8.647, 0.0, 5.405], [-4.324, 0.0, 5.405], [-10.806, 3.184, 7.446], [-8.569, 4.492, 7.461], [-2.36, 3.156, 7.494], [-0.055, 4.569, 7.563], [-6.304, 3.052, 7.58], [-4.349, 4.765, 7.694], [-8.51, 0.203, 9.234], [-0.022, 0.308, 9.363], [-10.697, 1.568, 9.584], [-6.402, 1.507, 9.783], [-2.098, 1.787, 9.88], [-8.709, 4.934, 12.077], [-4.709, 3.892, 12.098], [-7.33, 2.242, 12.102], [-10.173, 1.563, 12.147], [-3.484, 1.105, 12.161], [-1.032, 2.633, 12.169], [-12.738, 5.919, 12.175], [-10.669, 5.546, 13.784], [-6.765, 4.309, 13.783], [-12.034, 1.882, 13.871], [-5.452, 1.855, 13.879], [-8.098, 0.661, 13.883], [-9.349, 3.094, 13.884], [-1.62, 0.636, 13.922], [-2.899, 3.087, 13.923], [-4.164, 5.582, 13.952], [-0.361, 4.241, 13.979], [-6.154, 0.038, 15.712], [-11.321, 3.687, 15.709], [-10.055, 1.243, 15.717], [-7.415, 2.498, 15.717], [-4.883, 3.695, 15.753], [-12.593, 0.038, 15.75], [-8.729, 4.933, 15.745], [-2.274, 4.913, 15.77], [-3.51, 1.277, 15.778], [-1.012, 2.437, 15.789], [-8.077, 0.666, 17.592], [-6.782, 4.327, 17.636], [-5.516, 1.864, 17.616], [-10.7, 5.524, 17.618], [-9.391, 3.081, 17.585], [-1.634, 0.612, 17.659], [-0.299, 4.307, 17.6], [-11.96, 1.869, 17.614], [-4.216, 5.536, 17.613], [-2.887, 3.108, 17.67], [-8.733, 4.926, 19.487], [-7.446, 2.49, 19.513], [-6.147, 0.036, 19.514], [-11.336, 3.702, 19.498], [-10.029, 1.252, 19.487], [-2.264, 4.924, 19.531], [-0.956, 2.476, 19.517], [-12.631, 0.031, 19.506], [-4.846, 3.691, 19.515], [-3.557, 1.255, 19.536], [-9.415, 3.063, 21.352], [-8.085, 0.643, 21.416], [-6.772, 4.318, 21.407], [-12.001, 1.868, 21.412], [-10.666, 5.558, 21.355], [-2.897, 3.105, 21.438], [-1.595, 0.658, 21.392], [-0.33, 4.309, 21.403], [-5.514, 1.856, 21.394], [-4.209, 5.52, 21.431]]}, "structure_relaxed_in_r2scan": {"lattice_angstrom": [[0.0, 6.115, 0.0], [-12.971, 0.0, 0.0], [-3.462, 2.46, 41.148]], "species": ["Ir", "Ir", "Ir", "Ir", "Ir", "Ir", "Ir", "Ir", "Ir", "Ir", "Ir", "Ir", "Ir", "Ir", "Ir", "Ir", "Ir", "Ir", "Ir", "Ir", "Te", "Zn", "Zn", "Zn", "Zn", "Te", "Te", "Te", "Te", "Te", "Zn", "Zn", "Te", "Zn", "Te", "Zn", "Te", "Zn", "Zn", "Te", "Te", "Zn", "Te", "Zn", "Te", "Te", "Te", "Zn", "Zn", "Zn", "Te", "Te", "Te", "Zn", "Zn", "Zn", "Te", "Te", "Te", "Zn", "Zn", "Zn", "Te", "Te", "Te", "Zn", "Zn", "Zn", "Te", "Te", "Te", "Zn", "Zn", "Zn", "Te", "Te", "Te", "Zn", "Zn", "Zn", "Zn", "Te", "Zn", "Te", "Zn", "Te", "Zn", "Zn", "Te", "Te", "Te", "Te", "Te", "Zn", "Zn", "Zn", "Zn", "Te", "Ir", "Ir", "Ir", "Ir", "Ir", "Ir", "Ir", "Ir", "Ir", "Ir", "Ir", "Ir", "Ir", "Ir", "Ir", "Ir", "Ir", "Ir", "Ir", "Ir", "Ir", "Ir", "Ir", "Ir", "Ir", "Ir", "Ir", "Ir", "Ir", "Ir", "Ir", "Ir", "Ir", "Ir", "Ir", "Ir", "Ir", "Ir", "Ir", "Ir", "Ir", "Ir", "Ir", "Ir", "Ir", "Ir", "Ir", "Ir", "Ir", "Ir"], "cartesian_positions_angstrom": [[-5.314, 2.434, -17.942], [-7.839, 1.26, -17.93], [-6.58, 4.902, -17.936], [-0.093, 4.915, -17.901], [-3.97, 6.139, -17.918], [-9.184, 3.688, -17.921], [-1.398, 1.233, -17.878], [-11.734, 2.48, -17.878], [-2.684, 3.667, -17.885], [-10.461, 6.145, -17.882], [-4.671, 4.236, -16.137], [-8.496, 5.567, -16.116], [-7.218, 3.082, -16.105], [-5.941, 0.613, -16.095], [-0.698, 3.079, -16.054], [-12.426, 0.642, -16.063], [-9.781, 1.85, -16.057], [-3.377, 1.856, -16.049], [-2.029, 5.525, -15.974], [-11.084, 4.302, -15.976], [-4.097, 5.925, -14.356], [-5.365, 2.645, -14.333], [-7.791, 1.067, -14.332], [-1.558, 1.627, -14.283], [-11.631, 2.162, -14.259], [-9.036, 3.852, -14.301], [-0.07, 4.927, -14.275], [-6.414, 1.772, -12.041], [-10.747, 1.478, -11.911], [-2.062, 1.576, -11.722], [-4.345, 0.286, -11.538], [-12.861, 0.234, -11.291], [-8.67, 4.745, -9.928], [-10.641, 3.053, -9.764], [-4.38, 4.579, -9.706], [-6.67, 3.15, -9.687], [-12.894, 4.501, -9.557], [-2.161, 3.194, -9.572], [-8.658, 6.009, -7.643], [-6.525, 1.532, -7.592], [-10.759, 1.538, -7.57], [-4.367, 0.025, -7.542], [-2.173, 1.514, -7.548], [-12.92, 0.057, -7.503], [0.0, 4.586, -5.405], [-8.647, 4.586, -5.405], [-4.324, 4.586, -5.405], [-10.809, 3.057, -5.405], [-6.486, 3.057, -5.405], [-2.162, 3.057, -5.405], [-10.809, 1.529, -3.243], [-6.486, 1.529, -3.243], [-2.162, 1.529, -3.243], [-8.647, 0.0, -3.243], [-4.324, 0.0, -3.243], [0.0, 0.0, -3.243], [-8.647, 4.586, -1.081], [-4.324, 4.586, -1.081], [0.0, 4.586, -1.081], [-6.486, 3.057, -1.081], [-2.162, 3.057, -1.081], [-10.809, 3.057, -1.081], [-6.486, 1.529, 1.081], [-2.162, 1.529, 1.081], [-10.809, 1.529, 1.081], [-4.324, 0.0, 1.081], [0.0, 0.0, 1.081], [-8.647, 0.0, 1.081], [-4.324, 4.586, 3.243], [0.0, 4.586, 3.243], [-8.647, 4.586, 3.243], [-2.162, 3.057, 3.243], [-10.809, 3.057, 3.243], [-6.486, 3.057, 3.243], [-2.162, 1.529, 5.405], [-10.809, 1.529, 5.405], [-6.486, 1.529, 5.405], [0.0, 0.0, 5.405], [-8.647, 0.0, 5.405], [-4.324, 0.0, 5.405], [-10.812, 3.189, 7.447], [-8.566, 4.481, 7.448], [-2.357, 3.155, 7.499], [-0.056, 4.577, 7.568], [-6.288, 3.053, 7.584], [-4.341, 4.771, 7.691], [-8.517, 0.237, 9.16], [-0.028, 0.297, 9.393], [-10.702, 1.565, 9.578], [-6.404, 1.495, 9.753], [-2.096, 1.791, 9.88], [-8.713, 4.94, 12.126], [-4.712, 3.878, 12.143], [-7.297, 2.173, 12.105], [-10.192, 1.634, 12.138], [-3.466, 1.084, 12.182], [-1.047, 2.662, 12.18], [-12.746, 5.95, 12.216], [-10.678, 5.538, 13.834], [-6.762, 4.317, 13.82], [-12.022, 1.873, 13.893], [-5.455, 1.867, 13.912], [-8.109, 0.66, 13.905], [-9.358, 3.097, 13.916], [-1.624, 0.628, 13.953], [-2.901, 3.098, 13.947], [-4.175, 5.579, 13.964], [-0.35, 4.247, 13.989], [-6.14, 0.049, 15.736], [-11.335, 3.682, 15.735], [-10.046, 1.248, 15.73], [-7.415, 2.496, 15.731], [-4.861, 3.698, 15.768], [-12.614, 0.032, 15.772], [-8.729, 4.929, 15.754], [-2.269, 4.918, 15.785], [-3.522, 1.273, 15.788], [-0.995, 2.447, 15.786], [-8.078, 0.658, 17.588], [-6.781, 4.333, 17.626], [-5.523, 1.86, 17.619], [-10.683, 5.525, 17.616], [-9.392, 3.074, 17.591], [-1.617, 0.608, 17.652], [-0.308, 4.3, 17.614], [-11.954, 1.871, 17.607], [-4.213, 5.536, 17.619], [-2.895, 3.112, 17.654], [-8.732, 4.92, 19.48], [-7.447, 2.489, 19.508], [-6.147, 0.034, 19.503], [-11.335, 3.706, 19.494], [-10.024, 1.253, 19.48], [-2.271, 4.922, 19.517], [-0.954, 2.469, 19.501], [-12.629, 0.031, 19.496], [-4.841, 3.691, 19.501], [-3.556, 1.261, 19.524], [-9.406, 3.057, 21.346], [-8.079, 0.642, 21.386], [-6.758, 4.319, 21.387], [-11.986, 1.877, 21.38], [-10.678, 5.559, 21.345], [-2.888, 3.11, 21.408], [-1.607, 0.654, 21.378], [-0.334, 4.304, 21.388], [-5.509, 1.848, 21.384], [-4.201, 5.525, 21.417]]}}, {"contact_face": "(311)", "contact_strains_percent": [-0.0, -4.1], "area_angstrom2": 105.8, "formula": "Ir99Te56Zn59", "electron_barrier_eV": 1.74, "hole_barrier_eV": 0.22, "interface_energy_J_per_m2": 1.53, "k_mesh": [4, 2, 1], "largest_force_eV_per_angstrom": 0.063, "relaxation_settled": true, "thickest_mixed_layer_angstrom": 0.0, "contact_atoms": 99, "contact_atoms_over_3.6_angstrom_from_the_semiconductors": 63, "structure_from_the_learned_potential": {"lattice_angstrom": [[-8.647, 0.0, 0.0], [-4.324, -12.229, 0.0], [-0.013, 0.995, 43.602]], "species": ["Ir", "Ir", "Ir", "Ir", "Ir", "Ir", "Ir", "Ir", "Ir", "Ir", "Ir", "Ir", "Ir", "Ir", "Ir", "Ir", "Ir", "Ir", "Ir", "Ir", "Ir", "Ir", "Ir", "Ir", "Ir", "Ir", "Ir", "Zn", "Zn", "Zn", "Zn", "Zn", "Te", "Te", "Te", "Te", "Zn", "Zn", "Te", "Te", "Te", "Te", "Zn", "Zn", "Te", "Te", "Zn", "Zn", "Te", "Zn", "Te", "Zn", "Zn", "Zn", "Te", "Te", "Te", "Te", "Zn", "Zn", "Te", "Te", "Te", "Te", "Zn", "Zn", "Zn", "Zn", "Te", "Te", "Te", "Te", "Zn", "Zn", "Zn", "Zn", "Te", "Te", "Te", "Te", "Zn", "Zn", "Zn", "Zn", "Te", "Te", "Te", "Te", "Zn", "Zn", "Zn", "Zn", "Te", "Te", "Te", "Te", "Zn", "Zn", "Zn", "Zn", "Te", "Te", "Te", "Te", "Zn", "Zn", "Zn", "Zn", "Zn", "Zn", "Te", "Te", "Te", "Te", "Zn", "Zn", "Zn", "Te", "Te", "Zn", "Zn", "Zn", "Te", "Te", "Zn", "Zn", "Te", "Te", "Te", "Te", "Zn", "Zn", "Te", "Te", "Te", "Te", "Zn", "Zn", "Zn", "Zn", "Zn", "Zn", "Ir", "Ir", "Ir", "Ir", "Ir", "Ir", "Ir", "Ir", "Ir", "Ir", "Ir", "Ir", "Ir", "Ir", "Ir", "Ir", "Ir", "Ir", "Ir", "Ir", "Ir", "Ir", "Ir", "Ir", "Ir", "Ir", "Ir", "Ir", "Ir", "Ir", "Ir", "Ir", "Ir", "Ir", "Ir", "Ir", "Ir", "Ir", "Ir", "Ir", "Ir", "Ir", "Ir", "Ir", "Ir", "Ir", "Ir", "Ir", "Ir", "Ir", "Ir", "Ir", "Ir", "Ir", "Ir", "Ir", "Ir", "Ir", "Ir", "Ir", "Ir", "Ir", "Ir", "Ir", "Ir", "Ir", "Ir", "Ir", "Ir", "Ir", "Ir", "Ir"], "cartesian_positions_angstrom": [[-9.144, -1.856, -18.278], [-4.828, -5.896, -18.266], [-4.807, -11.322, -18.266], [-4.841, -3.224, -18.263], [-4.808, -8.637, -18.241], [-4.823, -0.481, -18.251], [-9.128, -10.02, -18.228], [-9.131, -7.286, -18.219], [-9.147, -4.553, -18.188], [-2.436, -0.49, -17.173], [-6.764, -7.279, -17.133], [-2.474, -3.18, -17.125], [-2.457, -5.941, -17.105], [-6.798, -1.814, -17.112], [-11.077, -8.64, -17.09], [-6.765, -9.993, -17.094], [-6.808, -4.551, -17.076], [-11.088, -11.35, -17.056], [-8.755, -0.434, -16.03], [-4.436, -1.872, -16.012], [-4.393, -7.257, -15.994], [-8.724, -8.674, -15.921], [-4.419, -4.562, -15.916], [-4.406, -10.011, -15.895], [-8.658, -11.374, -15.876], [-8.729, -5.919, -15.838], [-8.753, -3.15, -15.804], [-2.108, -4.577, -14.888], [-6.281, -6.018, -14.785], [-6.34, -3.12, -14.786], [-10.632, -10.13, -14.712], [-6.777, -10.063, -14.48], [-3.8, -0.736, -13.88], [-0.798, -1.434, -13.834], [-4.381, -8.457, -13.78], [-8.372, -7.451, -13.688], [-8.612, -4.416, -13.544], [-4.213, -4.427, -13.421], [-6.447, -4.212, -12.069], [-10.804, -10.641, -11.958], [-2.102, -4.773, -11.912], [-6.52, -10.573, -11.758], [-4.333, -12.059, -11.622], [-8.682, -11.993, -11.357], [-4.325, -7.495, -9.872], [-8.654, -7.509, -9.84], [-2.133, -3.145, -9.785], [-10.824, -8.964, -9.691], [-8.674, -1.53, -9.657], [-6.508, -3.027, -9.653], [-4.294, -1.599, -9.589], [-6.48, -8.902, -9.568], [-4.312, -6.17, -7.632], [-8.663, -6.168, -7.618], [-10.811, -10.667, -7.606], [-6.484, -10.671, -7.568], [-6.491, -4.612, -7.56], [-2.161, -4.593, -7.563], [-4.323, -12.177, -7.511], [-8.645, -12.173, -7.499], [-8.647, -7.643, -5.405], [-4.324, -7.643, -5.405], [-4.324, -1.529, -5.405], [-8.647, -1.529, -5.405], [-6.486, -3.057, -5.405], [-2.162, -3.057, -5.405], [-6.486, -9.172, -5.405], [-10.809, -9.172, -5.405], [-6.486, -4.586, -3.243], [-2.162, -4.586, -3.243], [-6.486, -10.701, -3.243], [-10.809, -10.701, -3.243], [-8.647, -12.229, -3.243], [-4.324, -12.229, -3.243], [-4.324, -6.115, -3.243], [-8.647, -6.115, -3.243], [-4.324, -1.529, -1.081], [-8.647, -1.529, -1.081], [-4.324, -7.643, -1.081], [-8.647, -7.643, -1.081], [-6.486, -9.172, -1.081], [-10.809, -9.172, -1.081], [-2.162, -3.057, -1.081], [-6.486, -3.057, -1.081], [-6.486, -10.701, 1.081], [-10.809, -10.701, 1.081], [-2.162, -4.586, 1.081], [-6.486, -4.586, 1.081], [-4.324, -6.115, 1.081], [-8.647, -6.115, 1.081], [-4.324, -12.229, 1.081], [-8.647, -12.229, 1.081], [-4.324, -7.643, 3.243], [-8.647, -7.643, 3.243], [-8.647, -1.529, 3.243], [-4.324, -1.529, 3.243], [-2.162, -3.057, 3.243], [-6.486, -3.057, 3.243], [-10.809, -9.172, 3.243], [-6.486, -9.172, 3.243], [-2.162, -4.586, 5.405], [-6.486, -4.586, 5.405], [-10.809, -10.701, 5.405], [-6.486, -10.701, 5.405], [-4.324, -12.229, 5.405], [-8.647, -12.229, 5.405], [-8.647, -6.115, 5.405], [-4.324, -6.115, 5.405], [-2.162, -3.008, 7.508], [-6.481, -3.026, 7.528], [-4.32, -7.666, 7.557], [-8.644, -7.642, 7.568], [-8.642, -1.51, 7.569], [-4.327, -1.505, 7.593], [-10.793, -9.21, 7.61], [-6.496, -9.222, 7.63], [-4.326, -11.957, 9.56], [-2.146, -4.607, 9.637], [-6.484, -4.654, 9.639], [-8.651, -12.027, 9.664], [-4.306, -6.143, 9.714], [-8.65, -6.175, 9.787], [-10.803, -10.558, 9.826], [-6.496, -10.568, 9.858], [-2.107, -2.764, 11.462], [-6.432, -2.963, 11.57], [-8.566, -1.378, 11.745], [-4.342, -1.457, 11.916], [-8.702, -7.782, 11.933], [-4.363, -7.618, 11.969], [-6.561, -7.479, 13.403], [-10.865, -7.531, 13.533], [-11.048, -10.553, 13.69], [-2.34, -4.567, 13.701], [-6.463, -11.547, 13.781], [-7.397, -3.828, 13.917], [-8.365, -0.946, 14.485], [-4.509, -0.812, 14.686], [-4.489, -6.298, 14.749], [-4.515, -9.133, 14.781], [-4.494, -3.536, 14.829], [-8.704, -7.613, 14.87], [-10.715, -9.013, 15.838], [-10.713, -6.27, 15.851], [-6.45, -2.218, 15.852], [-2.05, -0.863, 15.899], [-6.381, -7.658, 15.902], [-10.729, -11.754, 15.932], [-6.361, -4.962, 15.97], [-6.401, -10.345, 15.999], [-2.017, -3.527, 16.039], [-4.02, -2.189, 17.067], [-4.004, -7.649, 17.086], [-8.343, -9.029, 17.094], [-8.364, -11.725, 17.095], [-8.355, -0.845, 17.102], [-8.335, -6.272, 17.112], [-4.002, -4.921, 17.137], [-4.037, -10.363, 17.141], [-8.346, -3.58, 17.16], [-10.306, -7.638, 18.184], [-10.313, -10.368, 18.22], [-5.988, -0.881, 18.226], [-5.961, -6.298, 18.246], [-1.663, -2.182, 18.261], [-5.991, -11.718, 18.256], [-5.968, -3.568, 18.259], [-10.299, -4.939, 18.274], [-5.978, -8.975, 18.265], [-3.627, -9.0, 19.461], [-7.952, -7.642, 19.455], [-3.62, -6.3, 19.478], [-12.275, -11.733, 19.465], [-7.957, -10.355, 19.458], [-7.953, -2.207, 19.469], [-3.635, -0.847, 19.466], [-7.944, -4.932, 19.476], [-3.621, -3.564, 19.468], [-5.603, -10.363, 20.608], [-9.923, -8.995, 20.6], [-5.599, -7.64, 20.646], [-1.278, -0.842, 20.631], [-9.93, -11.718, 20.602], [-1.276, -3.57, 20.63], [-5.6, -2.217, 20.622], [-9.917, -6.282, 20.629], [-5.595, -4.932, 20.609], [-7.573, -11.72, 21.795], [-11.892, -10.354, 21.798], [-7.57, -9.004, 21.8], [-3.244, -2.207, 21.799], [-7.566, -0.851, 21.796], [-3.242, -4.929, 21.808], [-7.571, -3.571, 21.814], [-3.237, -7.646, 21.803], [-7.564, -6.283, 21.805], [-5.215, -0.848, 22.986], [-5.21, -11.717, 22.974], [-9.538, -10.366, 22.972], [-5.214, -3.568, 22.95], [-0.891, -2.206, 22.983], [-5.209, -6.287, 22.997], [-9.535, -4.922, 23.01], [-5.208, -8.997, 22.976], [-9.527, -7.639, 22.994], [-7.186, -2.212, 24.142], [-2.865, -0.852, 24.124], [-11.51, -11.712, 24.135], [-7.184, -4.922, 24.144], [-2.862, -3.567, 24.141], [-7.181, -7.658, 24.141], [-2.855, -6.281, 24.145], [-7.182, -10.356, 24.128], [-11.494, -9.0, 24.145]]}, "structure_relaxed_in_r2scan": {"lattice_angstrom": [[-8.647, 0.0, 0.0], [-4.324, -12.229, 0.0], [-0.007, 0.995, 43.606]], "species": ["Ir", "Ir", "Ir", "Ir", "Ir", "Ir", "Ir", "Ir", "Ir", "Ir", "Ir", "Ir", "Ir", "Ir", "Ir", "Ir", "Ir", "Ir", "Ir", "Ir", "Ir", "Ir", "Ir", "Ir", "Ir", "Ir", "Ir", "Zn", "Zn", "Zn", "Zn", "Zn", "Te", "Te", "Te", "Te", "Zn", "Zn", "Te", "Te", "Te", "Te", "Zn", "Zn", "Te", "Te", "Zn", "Zn", "Te", "Zn", "Te", "Zn", "Zn", "Zn", "Te", "Te", "Te", "Te", "Zn", "Zn", "Te", "Te", "Te", "Te", "Zn", "Zn", "Zn", "Zn", "Te", "Te", "Te", "Te", "Zn", "Zn", "Zn", "Zn", "Te", "Te", "Te", "Te", "Zn", "Zn", "Zn", "Zn", "Te", "Te", "Te", "Te", "Zn", "Zn", "Zn", "Zn", "Te", "Te", "Te", "Te", "Zn", "Zn", "Zn", "Zn", "Te", "Te", "Te", "Te", "Zn", "Zn", "Zn", "Zn", "Zn", "Zn", "Te", "Te", "Te", "Te", "Zn", "Zn", "Zn", "Te", "Te", "Zn", "Zn", "Zn", "Te", "Te", "Zn", "Zn", "Te", "Te", "Te", "Te", "Zn", "Zn", "Te", "Te", "Te", "Te", "Zn", "Zn", "Zn", "Zn", "Zn", "Zn", "Ir", "Ir", "Ir", "Ir", "Ir", "Ir", "Ir", "Ir", "Ir", "Ir", "Ir", "Ir", "Ir", "Ir", "Ir", "Ir", "Ir", "Ir", "Ir", "Ir", "Ir", "Ir", "Ir", "Ir", "Ir", "Ir", "Ir", "Ir", "Ir", "Ir", "Ir", "Ir", "Ir", "Ir", "Ir", "Ir", "Ir", "Ir", "Ir", "Ir", "Ir", "Ir", "Ir", "Ir", "Ir", "Ir", "Ir", "Ir", "Ir", "Ir", "Ir", "Ir", "Ir", "Ir", "Ir", "Ir", "Ir", "Ir", "Ir", "Ir", "Ir", "Ir", "Ir", "Ir", "Ir", "Ir", "Ir", "Ir", "Ir", "Ir", "Ir", "Ir"], "cartesian_positions_angstrom": [[-9.147, -1.851, -18.264], [-4.836, -5.898, -18.26], [-4.818, -11.329, -18.258], [-4.85, -3.221, -18.248], [-4.81, -8.635, -18.243], [-4.832, -0.485, -18.249], [-9.133, -10.023, -18.236], [-9.137, -7.279, -18.227], [-9.154, -4.556, -18.198], [-2.449, -0.494, -17.164], [-6.774, -7.288, -17.136], [-2.479, -3.186, -17.136], [-2.47, -5.941, -17.124], [-6.808, -1.825, -17.118], [-11.082, -8.643, -17.101], [-6.772, -10.01, -17.116], [-6.816, -4.554, -17.076], [-11.111, -11.351, -17.072], [-8.773, -0.432, -16.011], [-4.444, -1.882, -16.018], [-4.406, -7.258, -16.003], [-8.729, -8.686, -15.943], [-4.426, -4.567, -15.935], [-4.426, -10.017, -15.904], [-8.694, -11.378, -15.905], [-8.757, -5.934, -15.872], [-8.772, -3.162, -15.818], [-2.13, -4.592, -14.88], [-6.309, -6.034, -14.813], [-6.361, -3.103, -14.78], [-10.634, -10.142, -14.691], [-6.727, -10.168, -14.516], [-3.877, -0.714, -13.885], [-0.781, -1.436, -13.822], [-4.191, -8.455, -13.798], [-8.401, -7.477, -13.71], [-8.617, -4.436, -13.542], [-4.24, -4.461, -13.422], [-6.449, -4.192, -12.074], [-10.78, -10.652, -11.93], [-2.112, -4.778, -11.917], [-6.504, -10.558, -11.802], [-4.317, -12.034, -11.593], [-8.656, -11.981, -11.332], [-4.323, -7.486, -9.881], [-8.65, -7.506, -9.847], [-2.132, -3.143, -9.779], [-10.822, -8.946, -9.663], [-8.678, -1.528, -9.656], [-6.51, -3.007, -9.628], [-4.287, -1.599, -9.585], [-6.473, -8.893, -9.56], [-4.308, -6.177, -7.63], [-8.662, -6.176, -7.615], [-10.81, -10.668, -7.609], [-6.482, -10.669, -7.578], [-6.489, -4.619, -7.564], [-2.157, -4.601, -7.571], [-4.323, -12.172, -7.5], [-8.644, -12.167, -7.488], [-8.647, -7.643, -5.405], [-4.324, -7.643, -5.405], [-4.324, -1.529, -5.405], [-8.647, -1.529, -5.405], [-6.486, -3.057, -5.405], [-2.162, -3.057, -5.405], [-6.486, -9.172, -5.405], [-10.809, -9.172, -5.405], [-6.486, -4.586, -3.243], [-2.162, -4.586, -3.243], [-6.486, -10.701, -3.243], [-10.809, -10.701, -3.243], [-8.647, -12.229, -3.243], [-4.324, -12.229, -3.243], [-4.324, -6.115, -3.243], [-8.647, -6.115, -3.243], [-4.324, -1.529, -1.081], [-8.647, -1.529, -1.081], [-4.324, -7.643, -1.081], [-8.647, -7.643, -1.081], [-6.486, -9.172, -1.081], [-10.809, -9.172, -1.081], [-2.162, -3.057, -1.081], [-6.486, -3.057, -1.081], [-6.486, -10.701, 1.081], [-10.809, -10.701, 1.081], [-2.162, -4.586, 1.081], [-6.486, -4.586, 1.081], [-4.324, -6.115, 1.081], [-8.647, -6.115, 1.081], [-4.324, -12.229, 1.081], [-8.647, -12.229, 1.081], [-4.324, -7.643, 3.243], [-8.647, -7.643, 3.243], [-8.647, -1.529, 3.243], [-4.324, -1.529, 3.243], [-2.162, -3.057, 3.243], [-6.486, -3.057, 3.243], [-10.809, -9.172, 3.243], [-6.486, -9.172, 3.243], [-2.162, -4.586, 5.405], [-6.486, -4.586, 5.405], [-10.809, -10.701, 5.405], [-6.486, -10.701, 5.405], [-4.324, -12.229, 5.405], [-8.647, -12.229, 5.405], [-8.647, -6.115, 5.405], [-4.324, -6.115, 5.405], [-2.163, -3.006, 7.499], [-6.484, -3.02, 7.517], [-4.318, -7.671, 7.56], [-8.646, -7.647, 7.577], [-8.645, -1.509, 7.577], [-4.327, -1.507, 7.596], [-10.792, -9.215, 7.604], [-6.498, -9.226, 7.626], [-4.327, -11.939, 9.54], [-2.147, -4.602, 9.646], [-6.486, -4.652, 9.633], [-8.65, -12.005, 9.629], [-4.308, -6.134, 9.696], [-8.65, -6.163, 9.777], [-10.802, -10.55, 9.83], [-6.497, -10.557, 9.861], [-2.108, -2.724, 11.43], [-6.429, -2.971, 11.563], [-8.566, -1.363, 11.767], [-4.352, -1.458, 11.899], [-8.686, -7.788, 11.936], [-4.358, -7.636, 11.96], [-6.532, -7.495, 13.404], [-10.852, -7.544, 13.524], [-11.038, -10.577, 13.714], [-2.372, -4.576, 13.698], [-6.597, -11.532, 13.792], [-7.372, -3.815, 13.907], [-8.459, -1.129, 14.514], [-4.517, -0.818, 14.682], [-4.486, -6.289, 14.779], [-4.5, -9.14, 14.807], [-4.484, -3.526, 14.848], [-8.682, -7.604, 14.862], [-10.704, -9.005, 15.851], [-10.701, -6.267, 15.866], [-6.441, -2.213, 15.881], [-2.038, -0.848, 15.913], [-6.383, -7.651, 15.931], [-10.718, -11.751, 15.955], [-6.372, -4.955, 15.992], [-6.402, -10.335, 16.001], [-1.988, -3.518, 16.012], [-4.005, -2.185, 17.095], [-4.005, -7.652, 17.102], [-8.345, -9.015, 17.108], [-8.366, -11.715, 17.108], [-8.35, -0.851, 17.132], [-8.333, -6.265, 17.133], [-3.994, -4.922, 17.144], [-4.031, -10.366, 17.142], [-8.339, -3.581, 17.163], [-10.304, -7.636, 18.194], [-10.317, -10.358, 18.228], [-5.988, -0.871, 18.232], [-5.956, -6.292, 18.254], [-1.66, -2.178, 18.249], [-5.993, -11.711, 18.252], [-5.968, -3.563, 18.252], [-10.302, -4.93, 18.267], [-5.979, -8.977, 18.258], [-3.626, -8.994, 19.46], [-7.946, -7.629, 19.47], [-3.621, -6.287, 19.482], [-12.272, -11.727, 19.468], [-7.954, -10.338, 19.452], [-7.947, -2.207, 19.478], [-3.633, -0.841, 19.466], [-7.935, -4.923, 19.471], [-3.621, -3.557, 19.469], [-5.598, -10.364, 20.618], [-9.922, -8.995, 20.61], [-5.593, -7.646, 20.654], [-1.275, -0.835, 20.631], [-9.923, -11.709, 20.611], [-1.271, -3.569, 20.626], [-5.595, -2.214, 20.631], [-9.916, -6.283, 20.623], [-5.591, -4.924, 20.632], [-7.573, -11.718, 21.796], [-11.892, -10.355, 21.806], [-7.569, -9.002, 21.802], [-3.244, -2.206, 21.797], [-7.568, -0.854, 21.801], [-3.24, -4.926, 21.809], [-7.573, -3.571, 21.816], [-3.234, -7.646, 21.808], [-7.565, -6.282, 21.81], [-5.218, -0.847, 22.98], [-5.213, -11.72, 22.981], [-9.54, -10.369, 22.974], [-5.221, -3.57, 22.96], [-0.894, -2.209, 22.99], [-5.212, -6.292, 22.991], [-9.538, -4.926, 22.999], [-5.212, -9.0, 22.98], [-9.533, -7.643, 23.001], [-7.192, -2.214, 24.142], [-2.868, -0.859, 24.138], [-11.513, -11.717, 24.146], [-7.187, -4.927, 24.147], [-2.868, -3.565, 24.133], [-7.186, -7.658, 24.147], [-2.86, -6.284, 24.15], [-7.184, -10.369, 24.131], [-11.5, -9.009, 24.147]]}}, {"contact_face": "(110)", "contact_strains_percent": [-2.6, -2.6], "area_angstrom2": 79.3, "formula": "Ir72Te39Zn40", "electron_barrier_eV": 1.3, "hole_barrier_eV": 0.66, "interface_energy_J_per_m2": 1.63, "rough_electron_barriers_at_the_semiconductors_upper_and_lower_faces_from_the_field_in_its_middle_eV": [0.97, 1.63], "k_mesh": [4, 4, 1], "largest_force_eV_per_angstrom": 0.108, "relaxation_settled": true, "thickest_mixed_layer_angstrom": 1.2, "contact_atoms": 72, "contact_atoms_over_3.6_angstrom_from_the_semiconductors": 40, "structure_from_the_learned_potential": {"lattice_angstrom": [[4.324, 6.115, 0.0], [-8.647, 6.115, 0.0], [-1.165, 2.552, 40.657]], "species": ["Ir", "Ir", "Ir", "Ir", "Ir", "Ir", "Ir", "Ir", "Ir", "Ir", "Ir", "Ir", "Ir", "Ir", "Ir", "Ir", "Ir", "Ir", "Ir", "Ir", "Ir", "Ir", "Ir", "Ir", "Zn", "Zn", "Zn", "Zn", "Te", "Te", "Zn", "Te", "Te", "Te", "Te", "Zn", "Zn", "Te", "Zn", "Te", "Zn", "Zn", "Te", "Zn", "Te", "Zn", "Te", "Te", "Zn", "Te", "Te", "Te", "Zn", "Zn", "Zn", "Te", "Te", "Te", "Zn", "Zn", "Zn", "Te", "Te", "Te", "Zn", "Zn", "Zn", "Te", "Te", "Te", "Zn", "Zn", "Zn", "Te", "Te", "Te", "Zn", "Zn", "Zn", "Te", "Te", "Te", "Zn", "Zn", "Zn", "Zn", "Te", "Te", "Zn", "Zn", "Te", "Zn", "Te", "Te", "Zn", "Zn", "Te", "Te", "Te", "Te", "Zn", "Ir", "Zn", "Zn", "Ir", "Ir", "Ir", "Ir", "Ir", "Ir", "Ir", "Ir", "Ir", "Ir", "Ir", "Ir", "Ir", "Ir", "Ir", "Ir", "Ir", "Ir", "Ir", "Ir", "Ir", "Ir", "Ir", "Ir", "Ir", "Ir", "Ir", "Ir", "Ir", "Ir", "Ir", "Ir", "Ir", "Ir", "Ir", "Ir", "Ir", "Ir", "Ir", "Ir", "Ir", "Ir", "Ir", "Ir", "Ir", "Ir", "Ir"], "cartesian_positions_angstrom": [[-2.646, 2.172, -18.784], [-2.658, 6.758, -18.775], [-4.819, 8.278, -18.768], [-4.817, 3.704, -18.767], [-0.475, 0.651, -18.765], [-0.49, 5.222, -18.774], [-6.975, 5.237, -18.744], [1.67, 3.678, -18.734], [-4.828, 5.995, -17.432], [-4.804, 10.567, -17.414], [1.688, 5.999, -17.418], [-2.645, 4.454, -17.41], [-0.506, 7.529, -17.405], [-2.652, 9.056, -17.358], [-0.484, 2.924, -17.347], [-6.982, 7.518, -17.326], [-2.677, 2.129, -16.078], [-0.467, 5.285, -16.066], [-2.664, 6.742, -16.002], [-0.508, 0.623, -15.983], [-4.802, 3.689, -15.959], [1.681, 3.742, -15.945], [-4.814, 8.298, -15.911], [-6.972, 5.22, -15.848], [-2.458, 4.283, -14.786], [-0.402, 7.48, -14.669], [-2.569, 8.97, -14.563], [-7.179, 7.652, -14.573], [-4.734, 5.916, -14.422], [-4.859, 10.68, -14.386], [-1.319, 1.958, -13.952], [0.261, 4.33, -13.757], [-2.111, 7.86, -12.137], [-6.596, 7.718, -11.844], [1.966, 7.475, -11.684], [-4.275, 6.496, -11.587], [-0.093, 0.293, -11.238], [-0.049, 4.746, -9.854], [-2.071, 9.184, -9.808], [-4.263, 4.637, -9.757], [-2.035, 3.106, -9.699], [1.978, 3.186, -9.613], [-4.326, 10.576, -9.599], [-0.004, 6.063, -7.608], [-2.131, 7.67, -7.605], [-4.302, 6.143, -7.561], [-6.501, 7.634, -7.561], [2.141, 7.648, -7.55], [4.3, 6.133, -7.523], [-4.324, 4.586, -5.405], [-4.324, 10.701, -5.405], [0.0, 4.586, -5.405], [-2.162, 9.172, -5.405], [-6.486, 9.172, -5.405], [-2.162, 3.057, -5.405], [-2.162, 7.643, -3.243], [-6.486, 7.643, -3.243], [-2.162, 1.529, -3.243], [-4.324, 6.115, -3.243], [-8.647, 6.115, -3.243], [0.0, 6.115, -3.243], [-4.324, 4.586, -1.081], [-4.324, 10.701, -1.081], [0.0, 4.586, -1.081], [-2.162, 9.172, -1.081], [-6.486, 9.172, -1.081], [-2.162, 3.057, -1.081], [-2.162, 7.643, 1.081], [-6.486, 7.643, 1.081], [-2.162, 1.529, 1.081], [-4.324, 6.115, 1.081], [-8.647, 6.115, 1.081], [0.0, 6.115, 1.081], [-4.324, 4.586, 3.243], [-4.324, 10.701, 3.243], [0.0, 4.586, 3.243], [-2.162, 9.172, 3.243], [-6.486, 9.172, 3.243], [-2.162, 3.057, 3.243], [-2.162, 7.643, 5.405], [-6.486, 7.643, 5.405], [-2.162, 1.529, 5.405], [-4.324, 6.115, 5.405], [-8.647, 6.115, 5.405], [0.0, 6.115, 5.405], [2.136, 3.164, 7.442], [-4.259, 10.624, 7.492], [-0.071, 4.576, 7.532], [-2.206, 3.045, 7.565], [-2.114, 9.105, 7.645], [-4.321, 4.635, 7.668], [-8.48, 6.172, 9.451], [-6.482, 7.838, 9.612], [2.215, 7.412, 9.627], [-0.063, 6.095, 9.657], [-4.292, 6.407, 9.695], [-2.001, 7.84, 10.11], [-3.046, 4.31, 11.38], [0.375, 4.412, 11.894], [-3.626, 11.367, 12.024], [-5.804, 8.44, 12.163], [-3.633, 6.885, 12.17], [2.514, 7.155, 12.285], [-1.552, 7.808, 13.426], [2.677, 4.718, 13.428], [-1.58, 3.297, 13.449], [-5.966, 6.239, 13.565], [-3.774, 9.258, 13.599], [0.498, 1.632, 13.633], [0.498, 6.273, 13.702], [-3.856, 4.719, 13.739], [-5.981, 8.543, 14.934], [0.51, 8.554, 14.947], [-3.8, 7.01, 14.932], [2.664, 7.036, 14.959], [-1.653, 10.056, 14.971], [0.514, 3.942, 14.99], [-1.657, 5.505, 15.021], [-3.819, 11.595, 15.014], [-1.659, 3.191, 16.328], [-3.82, 9.294, 16.324], [2.662, 4.719, 16.334], [-1.653, 7.787, 16.342], [-5.971, 6.262, 16.361], [0.498, 6.248, 16.372], [0.511, 1.675, 16.371], [-3.822, 4.721, 16.405], [-1.661, 5.486, 17.768], [0.505, 8.547, 17.752], [-3.811, 7.017, 17.748], [-1.658, 10.071, 17.759], [-5.974, 8.542, 17.748], [-3.807, 11.602, 17.747], [0.499, 3.955, 17.76], [2.667, 7.024, 17.745], [-3.819, 4.72, 19.138], [-1.653, 7.782, 19.114], [-5.978, 6.251, 19.132], [-3.816, 9.309, 19.114], [0.505, 1.666, 19.112], [2.672, 4.727, 19.113], [-1.659, 3.192, 19.125], [0.508, 6.253, 19.117], [-1.66, 10.071, 20.489], [-3.816, 7.019, 20.486], [-3.821, 11.608, 20.488], [-5.984, 8.548, 20.474], [2.668, 7.016, 20.489], [0.508, 3.958, 20.48], [0.509, 8.534, 20.496], [-1.647, 5.49, 20.489]]}, "structure_relaxed_in_r2scan": {"lattice_angstrom": [[4.324, 6.115, 0.0], [-8.647, 6.115, 0.0], [-1.168, 2.554, 40.619]], "species": ["Ir", "Ir", "Ir", "Ir", "Ir", "Ir", "Ir", "Ir", "Ir", "Ir", "Ir", "Ir", "Ir", "Ir", "Ir", "Ir", "Ir", "Ir", "Ir", "Ir", "Ir", "Ir", "Ir", "Ir", "Zn", "Zn", "Zn", "Zn", "Te", "Te", "Zn", "Te", "Te", "Te", "Te", "Zn", "Zn", "Te", "Zn", "Te", "Zn", "Zn", "Te", "Zn", "Te", "Zn", "Te", "Te", "Zn", "Te", "Te", "Te", "Zn", "Zn", "Zn", "Te", "Te", "Te", "Zn", "Zn", "Zn", "Te", "Te", "Te", "Zn", "Zn", "Zn", "Te", "Te", "Te", "Zn", "Zn", "Zn", "Te", "Te", "Te", "Zn", "Zn", "Zn", "Te", "Te", "Te", "Zn", "Zn", "Zn", "Zn", "Te", "Te", "Zn", "Zn", "Te", "Zn", "Te", "Te", "Zn", "Zn", "Te", "Te", "Te", "Te", "Zn", "Ir", "Zn", "Zn", "Ir", "Ir", "Ir", "Ir", "Ir", "Ir", "Ir", "Ir", "Ir", "Ir", "Ir", "Ir", "Ir", "Ir", "Ir", "Ir", "Ir", "Ir", "Ir", "Ir", "Ir", "Ir", "Ir", "Ir", "Ir", "Ir", "Ir", "Ir", "Ir", "Ir", "Ir", "Ir", "Ir", "Ir", "Ir", "Ir", "Ir", "Ir", "Ir", "Ir", "Ir", "Ir", "Ir", "Ir", "Ir", "Ir", "Ir"], "cartesian_positions_angstrom": [[-2.637, 2.175, -18.781], [-2.662, 6.755, -18.77], [-4.816, 8.277, -18.746], [-4.812, 3.708, -18.762], [-0.486, 0.642, -18.754], [-0.493, 5.218, -18.76], [-6.975, 5.236, -18.758], [1.673, 3.677, -18.731], [-4.825, 5.992, -17.422], [-4.801, 10.572, -17.426], [1.687, 5.998, -17.423], [-2.643, 4.448, -17.404], [-0.503, 7.534, -17.422], [-2.651, 9.056, -17.384], [-0.478, 2.93, -17.345], [-6.989, 7.512, -17.353], [-2.684, 2.112, -16.068], [-0.456, 5.297, -16.035], [-2.644, 6.745, -16.031], [-0.524, 0.624, -15.98], [-4.8, 3.658, -15.959], [1.678, 3.757, -15.959], [-4.812, 8.286, -15.907], [-6.973, 5.21, -15.883], [-2.44, 4.276, -14.788], [-0.409, 7.472, -14.627], [-2.569, 8.949, -14.564], [-7.196, 7.674, -14.588], [-4.731, 5.92, -14.448], [-4.842, 10.684, -14.404], [-1.301, 1.996, -13.935], [0.294, 4.326, -13.728], [-2.129, 7.874, -12.117], [-6.602, 7.712, -11.844], [1.969, 7.465, -11.687], [-4.287, 6.493, -11.598], [-0.091, 0.286, -11.226], [-0.052, 4.746, -9.852], [-2.075, 9.19, -9.803], [-4.258, 4.632, -9.765], [-2.028, 3.093, -9.718], [1.971, 3.188, -9.614], [-4.333, 10.571, -9.586], [-0.006, 6.059, -7.612], [-2.131, 7.67, -7.599], [-4.301, 6.141, -7.574], [-6.5, 7.635, -7.561], [2.135, 7.653, -7.552], [4.292, 6.139, -7.525], [-4.324, 4.586, -5.405], [-4.324, 10.701, -5.405], [0.0, 4.586, -5.405], [-2.162, 9.172, -5.405], [-6.486, 9.172, -5.405], [-2.162, 3.057, -5.405], [-2.162, 7.643, -3.243], [-6.486, 7.643, -3.243], [-2.162, 1.529, -3.243], [-4.324, 6.115, -3.243], [-8.647, 6.115, -3.243], [0.0, 6.115, -3.243], [-4.324, 4.586, -1.081], [-4.324, 10.701, -1.081], [0.0, 4.586, -1.081], [-2.162, 9.172, -1.081], [-6.486, 9.172, -1.081], [-2.162, 3.057, -1.081], [-2.162, 7.643, 1.081], [-6.486, 7.643, 1.081], [-2.162, 1.529, 1.081], [-4.324, 6.115, 1.081], [-8.647, 6.115, 1.081], [0.0, 6.115, 1.081], [-4.324, 4.586, 3.243], [-4.324, 10.701, 3.243], [0.0, 4.586, 3.243], [-2.162, 9.172, 3.243], [-6.486, 9.172, 3.243], [-2.162, 3.057, 3.243], [-2.162, 7.643, 5.405], [-6.486, 7.643, 5.405], [-2.162, 1.529, 5.405], [-4.324, 6.115, 5.405], [-8.647, 6.115, 5.405], [0.0, 6.115, 5.405], [2.139, 3.172, 7.446], [-4.245, 10.628, 7.492], [-0.076, 4.569, 7.538], [-2.213, 3.031, 7.578], [-2.112, 9.09, 7.654], [-4.317, 4.634, 7.667], [-8.468, 6.187, 9.448], [-6.459, 7.84, 9.604], [2.2, 7.378, 9.622], [-0.111, 6.083, 9.685], [-4.278, 6.416, 9.719], [-1.988, 7.867, 10.106], [-3.055, 4.319, 11.379], [0.375, 4.361, 11.938], [-3.66, 11.44, 12.064], [-5.793, 8.42, 12.17], [-3.598, 6.904, 12.198], [2.469, 7.213, 12.28], [-1.535, 7.816, 13.438], [2.662, 4.702, 13.437], [-1.606, 3.309, 13.495], [-5.963, 6.233, 13.582], [-3.769, 9.258, 13.599], [0.493, 1.633, 13.577], [0.501, 6.27, 13.688], [-3.858, 4.737, 13.727], [-5.999, 8.544, 14.947], [0.515, 8.548, 14.949], [-3.805, 7.019, 14.942], [2.666, 7.029, 14.973], [-1.646, 10.045, 14.968], [0.509, 3.942, 14.999], [-1.647, 5.507, 15.032], [-3.822, 11.6, 15.006], [-1.65, 3.196, 16.33], [-3.816, 9.307, 16.318], [2.66, 4.718, 16.343], [-1.655, 7.787, 16.369], [-5.975, 6.256, 16.345], [0.501, 6.249, 16.366], [0.51, 1.67, 16.365], [-3.817, 4.715, 16.374], [-1.661, 5.493, 17.766], [0.505, 8.549, 17.742], [-3.817, 7.014, 17.735], [-1.656, 10.071, 17.752], [-5.981, 8.537, 17.741], [-3.807, 11.606, 17.724], [0.498, 3.955, 17.742], [2.672, 7.028, 17.734], [-3.819, 4.721, 19.104], [-1.655, 7.784, 19.112], [-5.979, 6.253, 19.116], [-3.818, 9.31, 19.089], [0.505, 1.665, 19.114], [2.666, 4.726, 19.101], [-1.659, 3.189, 19.11], [0.51, 6.256, 19.099], [-1.659, 10.067, 20.477], [-3.814, 7.016, 20.456], [-3.82, 11.6, 20.459], [-5.976, 8.553, 20.462], [2.664, 7.008, 20.477], [0.504, 3.962, 20.46], [0.501, 8.537, 20.469], [-1.651, 5.491, 20.469]]}}], "notes_on_the_results": {"notes": ["the search could add or remove atoms at the chemical potentials given, as if from a reservoir, and the interface energy includes what that gained; had the two crystals been their only source, with pure elements left over, the same cells would give 1.51 J/m², or less if those elements reacted in turn", "the calculated gap is 0.2 to 0.4 eV narrower than the measured one"]}, "run_times": ["structure search with the learned potential PET-MAD, 8 runs (148 to 216 atoms): 629 to 1,764 s each on 16 vCPUs (AMD EPYC, Intel Xeon).", "r²SCAN relaxation in our DFT code, 2 runs (199 to 214 atoms): 282 to 313 s each on 60 vCPUs (AMD EPYC, Intel Xeon).", "r²SCAN single point in our DFT code (199 atoms): 1,014 s on 60 vCPUs (Intel Xeon).", "r²SCAN relaxation in our DFT code, 2 runs (148 to 151 atoms): 198 to 222 s each on 16 vCPUs (AMD EPYC).", "r²SCAN single point in our DFT code (148 atoms): 227 s on 16 vCPUs (AMD EPYC).", "r²SCAN single point in our DFT code, 2 runs (151 to 214 atoms): 195 to 403 s each on 60 vCPUs (AMD EPYC, Intel Xeon)."]}